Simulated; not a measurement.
{"formula": "MnSO3", "space_group": "P2_1/c", "property": "dielectric response", "method": {"name": "r²SCAN+U (U = 1.7 eV on Mn) finite displacements for the vibrations and the Born charges, by forces and Berry phases, and HSE06 perturbation theory for the electronic permittivity, at 0 K, in its magnetic order", "program": "dft", "known_error": "In our tests of this method on magnetic insulators in which HSE06 gave a value, most of them with a U, the electronic permittivity was typically 5% from the measured one (12 crystals, whose mean errors reached 10%), and the static one typically 7% (15, many measured at room temperature, whose mean errors reached 21%)."}, "notes": ["Perturbation theory here doesn't take r²SCAN with spin, so the electronic permittivity is HSE06's, on the same structure.", "The indices and the reflectance, at normal incidence, hold well below the gap and above the vibrations, and the polarisability is by Clausius and Mossotti's relation. A single permittivity is a mean over directions, and the single index and the reflectance follow from the mean electronic permittivity. The principal indices are listed lowest first, and the birefringence is their spread.", "Tensors have x along a and y in the plane of a and b, and a Born tensor is that of the atom at its site's listed position, with a row for each direction of the field. An element's sites are numbered in the structure's order.", "The listed frequencies are harmonic, at Γ and transverse, with each degenerate set given once. Stability away from Γ wasn't calculated.", "The remaining notes are on the crystal's structure and ground state.", "In our tests on oxides of divalent Mn or Ni, the gap in r²SCAN with a U was mostly too narrow, by up to 1.8 eV.", "r²SCAN+U can choose the wrong magnetic order, or give one to a crystal that really has none."], "values": {"static_permittivity": 7.23, "electronic_permittivity": 2.94, "ionic_permittivity": 4.28, "refractive_index": 1.72, "principal_refractive_indices": [1.69, 1.697, 1.758], "birefringence": 0.068, "reflectance_below_the_gap": 0.069, "electronic_polarisability_Å3_per_formula_unit": 6.35, "static_permittivity_tensor": [[8.14, 0, 0.84], [0, 6.76, 0], [0.84, 0, 6.78]], "electronic_permittivity_tensor": [[3.08, 0, 0.05], [0, 2.88, 0], [0.05, 0, 2.86]], "born_charges_e": [{"site": "Mn1", "mean": 2.45, "tensor": [[2.46, -0.31, 0.25], [0.06, 2.57, -0.04], [0.06, -0.1, 2.33]]}, {"site": "Mn2", "mean": 2.42, "tensor": [[2.44, 0.14, -0.08], [0.15, 2.33, 0.18], [0.08, 0.01, 2.51]]}, {"site": "S1", "mean": 2.44, "tensor": [[2.94, 0.06, 0.42], [-0.04, 2.64, 0.5], [0.44, 0.36, 1.72]]}, {"site": "S2", "mean": 2.45, "tensor": [[3.09, -0.46, 0.01], [-0.47, 1.78, 0.58], [0.05, 0.6, 2.48]]}, {"site": "O1", "mean": -1.63, "tensor": [[-1.44, -0.45, 0.24], [-0.48, -2.56, -0.05], [-0.04, -0.47, -0.89]]}, {"site": "O2", "mean": -1.59, "tensor": [[-1.75, -0.35, 0.59], [-0.61, -1.86, 0.57], [0.19, 0.02, -1.14]]}, {"site": "O3", "mean": -1.68, "tensor": [[-2.18, -1.24, -0.41], [-0.61, -1.86, 0.05], [-0.13, 0.28, -1.01]]}, {"site": "O4", "mean": -1.59, "tensor": [[-1.97, 0.67, -0.21], [0.32, -1.11, 0.15], [-0.58, 0.53, -1.68]]}, {"site": "O5", "mean": -1.67, "tensor": [[-2.22, 0.34, -1.24], [0.16, -0.98, -0.27], [-0.54, -0.01, -1.8]]}, {"site": "O6", "mean": -1.62, "tensor": [[-1.37, 0.18, 0.43], [-0.06, -0.95, 0.79], [0.47, 0.19, -2.53]]}], "infrared_active_frequencies_cm-1": [65, 80, 87, 95, 101, 115, 118, 128, 134, 139, 150, 151, 159, 164, 173, 188, 194, 194, 198, 210, 213, 226, 227, 236, 241, 247, 258, 259, 267, 282, 290, 318, 334, 466, 473, 487, 491, 520, 525, 546, 551, 633, 637, 646, 655, 854, 856, 867, 871, 879, 880, 919, 920, 942, 947, 952, 964], "permittivity_that_each_adds": [0.0, 0.02, 0.02, 0.01, 0.13, 0.02, 0.02, 0.06, 0.01, 0.1, 0.16, 0.29, 0.42, 0.02, 0.06, 0.12, 0.02, 0.09, 0.11, 0.03, 0.52, 0.04, 0.0, 0.27, 0.04, 0.1, 0.33, 0.02, 0.03, 0.0, 0.18, 0.16, 0.04, 0.04, 0.0, 0.02, 0.02, 0.01, 0.0, 0.02, 0.02, 0.01, 0.07, 0.01, 0.01, 0.28, 0.1, 0.05, 0.05, 0.02, 0.03, 0.07, 0.0, 0.01, 0.01, 0.0, 0.0], "other_optical_frequencies_cm-1": [55, 67, 68, 80, 86, 94, 110, 112, 117, 127, 139, 143, 144, 152, 155, 161, 169, 181, 183, 192, 195, 204, 204, 217, 226, 229, 237, 239, 247, 254, 264, 278, 299, 304, 307, 334, 467, 468, 480, 489, 519, 526, 532, 534, 645, 653, 655, 658, 847, 851, 862, 883, 883, 923, 930, 936, 941, 942, 967, 971], "highest_polar_longitudinal_frequency_cm-1": 992}, "structure": {"cell": {"a": 5.439, "b": 12.251, "c": 8.271, "beta": 100.74}, "sites": [["Mn", "4e", 0.1136, 0.2452, 0.1551], ["Mn", "4e", 0.3308, 0.5784, 0.1167], ["S", "4e", 0.0833, 0.5206, 0.7435], ["S", "4e", 0.4821, 0.6752, 0.5121], ["O", "4e", 0.0276, 0.5955, 0.2602], ["O", "4e", 0.0948, 0.079, 0.6578], ["O", "4e", 0.2683, 0.7396, -0.002], ["O", "4e", 0.2777, 0.2413, 0.9213], ["O", "4e", 0.3308, 0.5166, 0.8686], ["O", "4e", 0.4732, 0.1588, 0.1653]], "relaxed_in": "r²SCAN+U (U = 1.7 eV on Mn)", "starting_structure": "a measured one from the Crystallography Open Database"}, "ground_state": {"method": "r²SCAN+U", "program": "dft", "energy_above_hull_meV_per_atom": 93, "magnetic_order": "antiferromagnetic"}, "notes_on_the_results": {"notes": ["Of the 4.28 that the ions add to the mean permittivity, 0.52 comes from the vibration at 213 cm⁻¹ (kinetic energy 47% O, 35% Mn and 19% S) and 0.42 from that at 159 cm⁻¹ (65% O and 27% Mn). The lowest vibration that adds 0.1 or more is at 101 cm⁻¹ (69% O, 19% S and 12% Mn), and adds 0.13. The polar vibrations' mean frequency, weighted by what each adds and taken over inverse squares, is 201 cm⁻¹. That leaves out those under 101 cm⁻¹, which together add only 0.06.", "The lowest optical vibration's kinetic energy is 45% Mn, 33% O and 22% S, and the highest one's 73% O and 27% S.", "The structure's symmetry forbids piezoelectricity.", "For comparison, the crystal was relaxed again and calculated wholly in PBEsol, with a U of 3.9 eV on Mn. Its volume there is 0.7% larger. Its gap on the k-mesh is then 4.35 eV. That gives a mean electronic permittivity of 3.21 and a static one of 7.75, with the lowest vibration at 52 cm⁻¹. That relaxation, and any run in PBEsol with phonons or Berry phases, count in this record's times, but not in its values."]}, "run_times": {"this_property": ["r²SCAN+U finite-difference Γ-point phonons with their ground state (80 atoms, 12 k-points, spin-polarised): 41 min on 16 vCPUs (Intel Xeon).", "r²SCAN+U single point with Berry-phase polarisation, 61 runs (80 atoms, 18 k-points, spin-polarised): 32 s to 2.7 min each on 16 vCPUs, summing to 94 min.", "HSE06 single point (80 atoms, 4 k-points, spin-polarised): 2.5 min on 16 vCPUs (Intel Xeon).", "HSE06 DFPT permittivity and Born charges with their ground state (80 atoms, 4 k-points, further k-points of its own for the field's response, spin-polarised): 30 min on 32 vCPUs (Intel Xeon).", "PBEsol+U single point, 2 runs (80 atoms, spin-polarised): 17 s (12 k-points) and 32 s (45 k-points) on 16 vCPUs (Intel Xeon).", "PBEsol+U relaxation (80 atoms, 12 k-points, spin-polarised, 8 steps): 38 s on 16 vCPUs (Intel Xeon).", "PBEsol+U single point with band energies, 3 runs (80 atoms, 45 k-points, spin-polarised): from 92 s (bands at 18 k-points) to 1.8 min (bands at 39 k-points) on 16 vCPUs (Intel Xeon), summing to 5.0 min.", "PBEsol+U DFPT Γ-point phonons, permittivity and Born charges with their ground state (80 atoms, 12 k-points, further k-points of its own for the field's response, spin-polarised): 36 min on 16 vCPUs (Intel Xeon).", "Together these used 64 vCPU-hours."]}}